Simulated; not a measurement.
{"material": "amorphous SiO₂/largely crystalline HfO₂ with an oxide layer of 50% Ce and 50% Dy", "family": "dipole layers between amorphous silica and largely crystalline hafnia", "design": {"dopant": "Ce", "codopant": "Dy", "share": 50}, "added_cations_1e14_per_cm2": {"Ce": 3.63, "Dy": 3.63}, "method": "Learned potentials made this structure. NEP89 quenched the two films, and PET-MAD relaxed them, and then, with every mass set to 25 u, melted the middle of the stack at 5000 K, held it at 3200 K for 4.5 ps, cooled it to 1400 K in 9 ps and then to 100 K, and relaxed it. r²SCAN in our DFT code at 500 eV (PAW, Γ point, dipole correction) then relaxed it for up to 12 steps, towards 0.12 eV/Å. Atoms tagged 0 stayed where the potentials put them, and those tagged 2 moved as one body. The undoped stacks' and crystalline oxides' values were calculated beforehand in our DFT code, with the same PAW files. A threshold shift is the vacuum step of a blank, which is the same stack with a layer of HfO₂, less this stack's. The learned potential is poor for open 4f shells, so it melted Y in place of Dy, and only the DFT relaxation tells the two apart. There Dy is trivalent, with its 4f electrons held in the core, so their levels are left out of the gap.", "check_against_measurements": "This method missed its check: for six elements, differences between mean shifts were 0.32 V off, where 0.25 was allowed and predicting no change gives 0.44. That supports a large change's direction, and not its size. The other quantities are unchecked. No measured shift was compared for Ce. Measured with Dy alone, in other stacks: about −0.25 V from a 1 nm cap, of which an unknown share reached the interface (Van Elshocht et al., Journal of Vacuum Science and Technology B 27, 209, 2009).", "limits": "There is no silicon channel, gate metal or fixed charge, and the layer was put at the interface by hand. The potentials have no explicit long-range electrostatics. PET-MAD's energies favour large dipoles more than r²SCAN's do, so it probably exaggerates differences between layers. The slab's free faces can set its gap. The melt's height is fixed by an assumed volume for each oxide, which the added thickness mostly repeats.", "note": "This is one small glass. Its step scatters from glass to glass by 0.6 to 1.2 V, depending on the layer, so only the mean of many is a prediction. A state's shares are as our DFT code divides it among the atoms, and another division would give other shares.", "caution": "Some of these results are doubtful; see the notes after them.", "zero_of_the_shifts": "The blank only adds HfO₂ to HfO₂, which should shift nothing, yet its vacuum step lies 0.26 ± 0.05 V from that of the stack with no layer, for an unknown cause. So the zero of these shifts is unsure by about that much, and those from the blank were mostly more negative than the measured ones.", "threshold_shift_of_all_cells_V": {"mean": -0.493, "standard_error": 0.064, "cells": 121, "mean_from_the_stack_with_no_layer": -0.224}, "r2SCAN": {"vacuum_step_hafnia_less_silica_eV": -1.0, "slab_gap_eV": 0.869, "highest_filled_state_shares": {"Si": 0.0, "O": 0.95, "Hf": 0.04, "Ce": 0.0, "Dy": 0.01}, "lowest_empty_state_shares": {"Si": 0.0, "O": 0.03, "Hf": 0.0, "Ce": 0.97, "Dy": 0.0}, "threshold_shift_V": -0.526, "largest_force_left_eV_per_angstrom": 0.108, "dopants": {"Ce": {"effective_coordination_number": 4.36, "oxygen_bond_angstrom": 2.193, "share_of_its_oxygens_on_Si": 0.41, "share_of_its_oxygens_on_Hf": 0.53}, "Dy": {"effective_coordination_number": 5.27, "oxygen_bond_angstrom": 2.259, "share_of_its_oxygens_on_Si": 0.5, "share_of_its_oxygens_on_Hf": 0.56}}, "Si_O_Si_bridges": 41, "oxygens_on_one_Si": 14, "O_O_bonds": 0}, "structure_from_the_learned_potentials": {"cell_angstrom": [10.5, 10.5, 30.0], "elements": "Si Si O O Si O Si O Si Si O O O O O O Si O O Si O O Si O O O O O Si O O O O Si O O Si Si O O Si O Si Si O O Si Si O O O O O O Si O O O O O O O Si O O Si O Si Si O O Si O O O Hf Hf O Hf Hf O Hf Hf O O O O O O Hf O O O O O O O O O Hf Hf O O O Hf Hf O O O Hf O O O O Hf O Hf O O Hf Hf O Hf Hf Hf Hf O O O O O Hf O Hf O O O O O Hf O O O Hf O Ce Dy O O O O Ce O O O O O Ce Dy Dy O Dy O O Ce O", "tags": "1010111100011110001000011011000000011001111000111010100111000110000100011122122211121221221112212221211211121222212111221211212111222211212111221111111111111111111111", "positions_angstrom": [[1.478, 1.68, 12.558], [3.743, 7.962, 6.51], [8.755, 8.074, 13.511], [6.683, 7.696, 8.405], [8.066, 7.728, 14.949], [1.208, 7.789, 9.903], [7.694, 4.812, 15.075], [2.701, 5.628, 9.608], [7.82, 4.75, 7.563], [2.595, 2.684, 7.839], [5.491, 1.182, 6.676], [2.778, 1.214, 17.102], [4.436, 9.169, 16.508], [6.277, 3.977, 15.082], [9.511, 1.81, 16.038], [7.615, 5.301, 9.081], [2.109, 6.927, 8.819], [10.08, 1.79, 8.676], [6.261, 6.924, 10.792], [6.416, 6.373, 9.289], [4.412, 10.348, 8.638], [3.906, 3.559, 8.158], [4.159, 0.345, 7.102], [9.068, 0.116, 12.973], [5.929, 9.629, 10.676], [9.396, 4.462, 7.4], [8.544, 4.124, 13.85], [4.498, 1.284, 10.958], [6.806, 7.455, 6.793], [1.114, 6.364, 7.687], [6.284, 1.548, 9.173], [2.072, 2.208, 9.276], [2.573, 7.153, 5.658], [4.028, 4.717, 9.279], [5.128, 5.672, 8.626], [0.044, 3.531, 10.547], [10.001, 7.804, 9.928], [6.64, 1.864, 7.607], [7.368, 5.939, 6.538], [2.732, 2.684, 12.237], [1.548, 9.52, 14.062], [5.202, 0.434, 18.442], [9.526, 9.14, 12.548], [9.496, 8.738, 6.865], [3.752, 9.564, 6.21], [1.523, 3.654, 7.166], [4.955, 3.981, 14.081], [0.576, 2.15, 9.907], [4.408, 4.0, 10.653], [0.493, 5.216, 5.47], [5.397, 8.185, 12.971], [6.892, 3.44, 7.33], [2.714, 8.381, 14.086], [9.544, 8.254, 8.426], [1.056, 6.641, 6.095], [9.719, 6.396, 10.661], [9.4, 8.926, 10.944], [0.797, 1.125, 11.161], [3.296, 7.754, 8.074], [2.926, 1.389, 6.949], [8.011, 1.134, 7.21], [2.051, 0.43, 13.41], [4.237, 2.718, 11.627], [10.473, 7.84, 5.913], [5.292, 7.533, 6.177], [9.605, 1.288, 7.182], [10.063, 10.273, 6.8], [5.32, 0.399, 9.877], [0.107, 3.94, 6.462], [7.954, 8.522, 6.323], [10.096, 2.412, 6.073], [5.368, 8.212, 11.375], [1.948, 4.019, 19.629], [6.877, 8.688, 15.47], [1.922, 4.138, 22.713], [8.641, 0.637, 24.095], [8.729, 2.034, 17.96], [4.64, 7.643, 22.52], [3.395, 0.639, 24.104], [6.056, 2.389, 22.994], [1.234, 6.154, 18.247], [3.288, 10.003, 17.877], [1.652, 2.317, 18.529], [9.892, 4.141, 22.509], [8.465, 1.91, 19.958], [9.891, 0.64, 22.513], [4.691, 2.393, 24.471], [2.317, 3.679, 17.105], [4.64, 0.643, 22.517], [0.808, 5.889, 22.995], [10.154, 3.582, 18.358], [6.978, 2.948, 17.986], [8.206, 10.487, 17.674], [9.889, 7.64, 22.51], [1.921, 7.641, 22.715], [2.934, 1.241, 19.664], [9.939, 2.392, 24.469], [7.499, 9.39, 24.519], [7.498, 5.885, 24.524], [5.08, 7.754, 20.17], [6.055, 9.389, 22.997], [1.362, 5.522, 12.855], [3.397, 6.655, 19.676], [2.248, 2.39, 24.53], [1.654, 7.769, 19.604], [9.715, 0.441, 20.463], [9.927, 7.716, 18.724], [2.249, 9.39, 24.529], [0.653, 9.182, 20.803], [3.393, 7.64, 24.106], [7.17, 0.639, 22.703], [4.641, 4.147, 22.519], [1.92, 0.64, 22.716], [5.783, 9.494, 20.945], [0.808, 2.389, 22.998], [5.768, 2.294, 20.842], [9.98, 5.885, 17.205], [6.044, 6.028, 20.814], [9.94, 9.386, 24.469], [8.644, 7.636, 24.096], [0.003, 4.244, 20.286], [7.497, 2.387, 24.518], [6.395, 9.692, 17.229], [9.183, 7.46, 20.522], [0.807, 9.389, 22.998], [3.08, 5.214, 18.21], [7.171, 4.139, 22.704], [7.249, 6.331, 14.678], [8.704, 5.432, 19.975], [4.805, 4.134, 18.578], [7.167, 7.637, 22.711], [3.393, 4.139, 24.106], [9.939, 5.887, 24.466], [8.644, 4.137, 24.094], [0.574, 6.205, 20.854], [0.46, 2.313, 20.872], [4.69, 5.89, 24.481], [0.086, 0.828, 18.57], [2.247, 5.89, 24.526], [4.658, 0.648, 20.432], [3.539, 6.062, 16.406], [8.362, 4.796, 16.52], [4.692, 9.392, 24.475], [6.053, 5.887, 23.002], [9.138, 7.589, 16.173], [6.59, 4.092, 19.862], [2.31, 4.758, 15.092], [8.533, 9.324, 20.527], [3.476, 9.147, 19.8], [0.394, 5.513, 15.618], [4.281, 5.43, 13.822], [10.099, 4.811, 12.148], [0.592, 9.767, 15.291], [0.642, 8.838, 12.796], [1.659, 8.867, 17.906], [0.354, 2.585, 13.322], [5.329, 3.064, 12.786], [8.846, 1.812, 14.221], [10.156, 9.454, 17.186], [4.716, 7.566, 14.938], [3.911, 3.133, 14.981], [2.326, 7.354, 12.109], [6.191, 1.053, 16.043], [3.853, 7.973, 10.866], [4.984, 2.403, 16.894], [6.103, 8.156, 18.532]]}, "structure_after_r2SCAN": {"cell_angstrom": [10.5, 10.5, 30.0], "elements": "Si Si O O Si O Si O Si Si O O O O O O Si O O Si O O Si O O O O O Si O O O O Si O O Si Si O O Si O Si Si O O Si Si O O O O O O Si O O O O O O O Si O O Si O Si Si O O Si O O O Hf Hf O Hf Hf O Hf Hf O O O O O O Hf O O O O O O O O O Hf Hf O O O Hf Hf O O O Hf O O O O Hf O Hf O O Hf Hf O Hf Hf Hf Hf O O O O O Hf O Hf O O O O O Hf O O O Hf O Ce Dy O O O O Ce O O O O O Ce Dy Dy O Dy O O Ce O", "tags": "1010111100011110001000011011000000011001111000111010100111000110000100011122122211121221221112212221211211121222212111221211212111222211212111221111111111111111111111", "positions_angstrom": [[1.407, 1.816, 12.542], [3.743, 7.962, 6.51], [8.812, 8.218, 13.412], [6.683, 7.696, 8.405], [8.09, 7.957, 14.843], [1.222, 7.797, 9.902], [7.668, 5.058, 14.951], [2.69, 5.602, 9.58], [7.82, 4.75, 7.563], [2.595, 2.684, 7.839], [5.491, 1.182, 6.676], [2.826, 1.539, 16.906], [4.498, 9.531, 16.322], [6.228, 4.262, 14.957], [9.462, 2.171, 15.784], [7.615, 5.301, 9.081], [2.109, 6.927, 8.819], [10.08, 1.79, 8.676], [6.282, 6.948, 10.793], [6.416, 6.373, 9.289], [4.412, 10.348, 8.638], [3.906, 3.559, 8.158], [4.159, 0.345, 7.102], [9.118, 0.256, 12.928], [5.956, 9.667, 10.657], [9.396, 4.462, 7.4], [8.49, 4.33, 13.734], [4.485, 1.297, 10.975], [6.806, 7.455, 6.793], [1.114, 6.364, 7.687], [6.284, 1.548, 9.173], [2.072, 2.208, 9.276], [2.573, 7.153, 5.658], [4.028, 4.717, 9.279], [5.128, 5.672, 8.626], [0.062, 3.604, 10.486], [10.038, 7.861, 9.925], [6.64, 1.864, 7.607], [7.368, 5.939, 6.538], [2.69, 2.78, 12.196], [1.529, 9.679, 14.042], [5.287, 0.79, 18.196], [9.616, 9.285, 12.479], [9.496, 8.738, 6.865], [3.752, 9.564, 6.21], [1.523, 3.654, 7.166], [4.924, 4.196, 13.932], [0.57, 2.195, 9.889], [4.437, 4.005, 10.638], [0.493, 5.216, 5.47], [5.056, 8.224, 12.809], [6.892, 3.44, 7.33], [2.721, 8.585, 14.17], [9.544, 8.254, 8.426], [1.056, 6.641, 6.095], [9.668, 6.479, 10.664], [9.473, 9.046, 10.889], [0.76, 1.192, 11.164], [3.296, 7.754, 8.074], [2.926, 1.389, 6.949], [8.011, 1.134, 7.21], [2.008, 0.62, 13.448], [4.208, 2.744, 11.613], [10.473, 7.84, 5.913], [5.292, 7.533, 6.177], [9.605, 1.288, 7.182], [10.063, 10.273, 6.8], [5.304, 0.426, 9.87], [0.107, 3.94, 6.462], [7.954, 8.522, 6.323], [10.096, 2.412, 6.073], [5.326, 8.24, 11.223], [2.021, 4.355, 19.446], [6.925, 9.0, 15.254], [2.017, 4.486, 22.483], [8.737, 0.985, 23.865], [8.794, 2.382, 17.745], [4.735, 7.991, 22.29], [3.49, 0.987, 23.874], [6.151, 2.736, 22.764], [1.314, 6.483, 18.022], [3.338, 10.342, 17.7], [1.712, 2.627, 18.362], [9.988, 4.489, 22.279], [8.559, 2.299, 19.746], [9.986, 0.988, 22.283], [4.786, 2.74, 24.241], [2.367, 3.996, 16.953], [4.736, 0.991, 22.287], [0.904, 6.237, 22.765], [10.217, 3.947, 18.138], [7.008, 3.226, 17.8], [8.259, 10.842, 17.472], [9.985, 7.988, 22.28], [2.016, 7.989, 22.484], [3.048, 1.576, 19.43], [10.034, 2.74, 24.239], [7.594, 9.738, 24.288], [7.593, 6.233, 24.294], [5.171, 8.102, 19.939], [6.151, 9.737, 22.767], [1.446, 5.714, 12.772], [3.477, 7.007, 19.468], [2.343, 2.737, 24.3], [1.716, 8.096, 19.426], [9.785, 0.789, 20.254], [10.001, 7.976, 18.569], [2.344, 9.738, 24.299], [0.748, 9.56, 20.582], [3.488, 7.987, 23.876], [7.266, 0.987, 22.473], [4.736, 4.494, 22.289], [2.016, 0.987, 22.486], [5.899, 9.829, 20.709], [0.903, 2.737, 22.768], [5.863, 2.623, 20.608], [10.012, 6.106, 17.07], [6.166, 6.391, 20.572], [10.035, 9.733, 24.239], [8.74, 7.984, 23.866], [0.078, 4.573, 20.09], [7.592, 2.735, 24.288], [6.462, 10.053, 16.993], [9.216, 7.763, 20.34], [0.902, 9.736, 22.768], [3.134, 5.526, 18.062], [7.266, 4.487, 22.474], [7.212, 6.589, 14.596], [8.775, 5.732, 19.74], [4.88, 4.45, 18.36], [7.262, 7.985, 22.481], [3.488, 4.487, 23.875], [10.035, 6.234, 24.236], [8.739, 4.484, 23.864], [0.636, 6.537, 20.638], [0.567, 2.636, 20.617], [4.786, 6.238, 24.251], [0.124, 1.172, 18.341], [2.343, 6.238, 24.295], [4.761, 0.963, 20.219], [3.617, 6.331, 16.228], [8.348, 5.034, 16.389], [4.788, 9.74, 24.245], [6.149, 6.235, 22.772], [9.109, 7.817, 16.096], [6.659, 4.42, 19.648], [2.322, 5.04, 14.97], [8.636, 9.656, 20.266], [3.589, 9.507, 19.612], [0.358, 5.726, 15.449], [4.232, 5.614, 13.596], [10.194, 4.928, 12.096], [0.494, 9.914, 15.205], [0.727, 8.975, 12.737], [1.712, 9.22, 17.763], [0.244, 2.745, 13.221], [5.319, 3.136, 12.754], [8.606, 1.969, 14.08], [10.15, 9.685, 17.12], [4.75, 7.819, 14.923], [3.892, 3.388, 14.878], [2.621, 7.495, 12.202], [6.363, 1.403, 15.744], [3.867, 7.984, 10.601], [5.027, 2.715, 16.72], [6.183, 8.483, 18.281]]}, "notes_on_the_results": {"known_limit": "Where our DFT code holds a lanthanide's 4f shell in the core, it uses pslibrary's PAW files with an added f projector. That projector was set by agreement with VASP, so a repeat in VASP isn't wholly independent. "}, "run_times": ["melt and quench of 2 cells with the learned potential PET-MAD, 64 runs (166 atoms): 2,069 to 6,482 s each on 4 vCPUs (AMD EPYC, Intel Xeon).", "r²SCAN relaxation in our DFT code, 128 runs (166 atoms): 449 to 12,205 s each on 16 vCPUs (AMD EPYC, Intel Xeon).", "HSE06 single point in our DFT code, 3 runs (166 atoms): 586 to 864 s each on 16 vCPUs (AMD EPYC, Intel Xeon)."]}